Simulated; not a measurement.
{"formula": "K2Si2O5", "space_group": "Cc", "property": "band gap", "method": {"name": "HSE06, without phonons or spin–orbit coupling, but for the values that name the coupling", "program": "dft"}, "structure": {"cell": {"a": 16.445, "b": 11.258, "c": 9.958, "beta": 116.19}, "sites": [["K", "4a", 0, 0.015, 0], ["K", "4a", 0.0221, 0.2366, 0.7626], ["K", "4a", 0.0611, 0.4768, 0.9441], ["K", "4a", 0.1587, 0.2236, 0.6012], ["K", "4a", 0.3106, 0.2318, -0.0035], ["K", "4a", 0.363, 0.2413, 0.4082], ["Si", "4a", 0.1046, 0.2713, 0.2158], ["Si", "4a", 0.2007, 0.0269, 0.3541], ["Si", "4a", 0.2205, 0.4839, 0.8026], ["Si", "4a", 0.3284, 0.0175, 0.7001], ["Si", "4a", 0.3416, 0.4823, 0.6433], ["Si", "4a", 0.446, 0.2525, 0.8028], ["O", "4a", 0.0404, 0.298, 0.3023], ["O", "4a", 0.047, 0.2432, 0.0455], ["O", "4a", 0.1199, 0.058, 0.7625], ["O", "4a", 0.1614, 0.3804, 0.8191], ["O", "4a", 0.1658, 0.3915, 0.2402], ["O", "4a", 0.1791, 0.1705, 0.3202], ["O", "4a", 0.2374, 0.015, 0.5372], ["O", "4a", 0.2557, 0.4411, 0.677], ["O", "4a", 0.2907, 0.0039, 0.828], ["O", "4a", 0.3086, 0.4815, 0.4605], ["O", "4a", 0.3647, 0.1558, 0.7126], ["O", "4a", 0.3818, 0.3959, 0.22], ["O", "4a", 0.4004, 0.0818, 0.2235], ["O", "4a", 0.4155, 0.3716, 0.6954], ["O", "4a", 0.4641, 0.2762, 0.9689]], "relaxed_in": "r²SCAN", "starting_structure": "a measured one from the Crystallography Open Database"}, "values": {"band_gap_eV": 6.17, "gap_type": "direct", "valence_top_at": "Γ", "conduction_bottom_at": "Γ", "least_direct_gap_eV": 6.17, "band_gap_with_spin_orbit_eV": 6.17}, "ground_state": {"method": "r²SCAN", "program": "dft", "energy_above_hull_meV_per_atom": 0, "band_gap_eV": 5.09, "magnetic_order": "none"}, "notes_on_the_results": {"notes": ["Spin–orbit coupling doesn't change the gap in r²SCAN on this structure, and so is taken not to change HSE06's."], "on_the_method": {"known_error": "In our tests on 19 crystals other than halides to which it gave over 6 eV, HSE06 missed the measured gap, mostly an edge of absorption, by 0.65 eV on average, and was usually too narrow."}}, "run_times": {"this_property": ["HSE06 single point with band energies (54 atoms, 9 k-points, bands at 5 k-points): 49 s on 32 vCPUs (AMD EPYC).", "r²SCAN+SOC single point with band energies (54 atoms, 12 k-points, with a search for the band edges over many further k-points): 4.8 min on 16 vCPUs (AMD EPYC).", "Together these used 1.7 vCPU-hours.", "Of these, the runs added for a study of the band edges with spin–orbit coupling (methods run: r²SCAN+SOC) used 77 vCPU-minutes.", "A calculation may also rest on runs that weren't added for it."]}}